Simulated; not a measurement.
{"formula": "CsBa2Nb3O10", "space_group": "P4/mmm", "property": "spin–orbit splittings at the band edges", "method": {"name": "r²SCAN with spin–orbit coupling", "program": "dft", "known_error": "In our tests on 11 semiconductors with no atom heavier than tellurium, r²SCAN's split-off energies were typically 5% under the measured ones (in Carrier and Wei, arXiv:cond-mat/0403409), while its gaps are usually too narrow, and its spin splittings have had only one test against measurement (Sakano et al., arXiv:1205.3005)."}, "notes": ["The bands, and so the gap, were made self-consistent with spin–orbit coupling, with no atom moved.", "The crystal has an inversion, which with time reversal keeps every level twofold, so no band's spins are split.", "The remaining notes are on the crystal's structure and ground state.", "The gap in r²SCAN is typically 20 to 30% too narrow, by our tests."], "values": {"r²SCAN_gap_without_the_coupling_eV": 1.89, "r²SCAN_gap_with_the_coupling_eV": 1.89, "valence_top_at": "M", "conduction_bottom_at": "Γ", "valence_spin_splitting_meV": 0, "valence_spin_splitting_coefficient_α_eV_Å": 0, "conduction_spin_splitting_meV": 0, "conduction_spin_splitting_coefficient_α_eV_Å": 0}, "measured": ["Measured: band gap 3.25 eV (powder, diffuse reflectance).", "Measured: optical gap 3.25 eV (with about 10% of Ba₃Nb₅O₁₅ in the sample, at an unstated temperature, by diffuse reflectance, on a powder)."], "structure": {"cell": {"a": 3.977, "c": 15.78}, "sites": [["Cs", "1a", 0, 0, 0], ["Ba", "2g", 0, 0, 0.3566], ["Nb", "1d", 0.5, 0.5, 0.5], ["Nb", "2h", 0.5, 0.5, 0.2101], ["O", "2e", 0, 0.5, 0.5], ["O", "2h", 0.5, 0.5, 0.0991], ["O", "2h", 0.5, 0.5, 0.3755], ["O", "4i", 0, 0.5, 0.2349]], "relaxed_in": "r²SCAN", "starting_structure": "a measured one from the Crystallography Open Database"}, "ground_state": {"method": "r²SCAN", "program": "dft", "energy_above_hull_meV_per_atom": 0, "magnetic_order": "none"}, "notes_on_the_results": {"notes": ["Without the coupling, neither edge is a threefold level that lies clear of the other bands, so no split-off energy is given."]}, "run_times": {"this_property": ["r²SCAN+SOC single point with band energies (16 atoms, 32 k-points, with a search for the band edges over many further k-points): 12 s on 16 vCPUs (AMD EPYC)."]}}